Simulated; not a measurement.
{"formula": "Ca3Cu3Al8", "space_group": "C2/m", "property": "optical response and colour of a metal", "method": {"name": "r²SCAN", "program": "dft", "known_error": "In our tests on 21 metals, its reflectance near 633 nm missed the measured one by 4 percentage points in the median, but by 19 to 28 in copper, TiN and AuAl₂, and in an earlier test by 38 in VN."}, "notes": ["The spectrum is that of independent particles, without local fields or spin–orbit coupling. The free electrons' damping isn't calculated, but taken as 0.1 eV. The transitions between bands are smeared by 0.1 eV, and their lifetimes, which would smooth peaks and dips, are left out.", "A reflectance is a flat surface's at normal incidence, and the colour is that of its mirror reflection in daylight. They and ε are means over polarisations. The film is free-standing and has that mean ε, and the sunlight is AM1.5G. The sphere is far smaller than the wavelength, and a value for a range is a mean over photon energy.", "r²SCAN puts the filled d bands of Cu too high, so any transitions from them begin too low, in a true metal by some tenths of an eV.", "The lowest plasmon is taken as the first energy at which ε₁ rises through zero with an ε₂ under 2, or under 5 if that zero is sharp. The strongest peak of energy loss can lie far higher. Over 8 eV ε₁ often grazes zero, so the plasmon can be many eV wide, and another zero could have counted. Its energy hasn't been tested against measurement."], "values": {"unscreened_plasma_energy_of_free_electrons_eV": 4.2, "least_unscreened_plasma_energy_over_polarisations_eV": 3.5, "polarisation_of_plasmon_and_onset": "in the direction in which the crystal conducts best", "lowest_plasmon_eV": 13.78, "interband_onset_eV": null, "reflectance_percent": {"450 nm": 62, "550 nm": 61, "633 nm": 63, "650 nm": 62}, "permittivity_at_633_nm": {"ε1": -6.4, "ε2": 26}, "interband_ε2": {"0.5 eV": 55, "0.75 eV": 48, "1 eV": 42, "1.25 eV": 34, "1.5 eV": 34, "2 eV": 25, "3 eV": 14, "5 eV": 5.0}, "plasmonic_quality_−ε1/ε2_at_633_nm": 0.25, "colour_CIELAB": {"L*": 83, "a*": 1, "b*": 0, "C*": 2}, "sunlight_absorbed_by_an_opaque_piece_percent": 35, "daylight_through_a_10_nm_film_percent": 19, "width_of_hyperbolic_range_eV": 0.0, "absorption_of_a_small_sphere_in_water_um2_per_um3": {"400 to 700 nm": 13, "700 to 1350 nm": 4.2}, "mean_interband_ε2_from_800_to_2500_nm": 42}, "structure": {"cell": {"a": 15.722, "b": 4.341, "c": 9.32, "beta": 126.1}, "sites": [["Ca", "2a", 0, 0, 0], ["Ca", "4i", 0.2874, 0, 0.2862], ["Cu", "2c", 0, 0, 0.5], ["Cu", "4i", 0.348, 0, 0.9955], ["Al", "4i", 0.1351, 0, 0.426], ["Al", "4i", 0.1466, 0, 0.8669], ["Al", "4i", 0.3451, 0, 0.7179], ["Al", "4i", 0.4955, 0, 0.3228]], "relaxed_in": "r²SCAN", "starting_structure": "a calculated one from the Alexandria database"}, "ground_state": {"method": "r²SCAN", "program": "dft", "energy_above_hull_meV_per_atom": 87, "magnetic_order": "none"}, "notes_on_the_results": {"notes": ["The free electrons' plasma energy is 4.20 eV (5.1 along b, 3.8 at 26° from c and 3.5 at 10° from a). The plasmon is given for light polarised in the direction in which the crystal conducts best. With the transitions between bands, the lowest plasmon lies at 13.78 eV, where that polarisation's ε₁ rises through zero and ε₂, with the free electrons' part, is 0.31.", "For light polarised in the direction in which the crystal conducts best, the ε₂ of the transitions between bands is already over 1 at 0.3 eV, the lowest energy that is looked at, so no onset is given. A clear window, in which it stays under 1 just above the plasmon, is looked for only where the plasmon lies under 5 eV.", "At 633 nm, depending on the polarisation, the reflectance runs from 61 to 65%, a contrast of 5 points by the unrounded values.", "The absorption of a small sphere of it in water has no strong, clear peak between 0.5 and 5 eV, but rises to 100 μm² per μm³ by 5 eV. The sphere's plasmon needs ε₁ near −3.5 and a small ε₂.", "From 0.48 eV to 1.43 eV, ε₁ is negative for one polarisation and positive for another. But to count as hyperbolic it has to be larger in size than ε₂ in both, and no such range is 0.05 eV wide. Within that stretch it comes nearest at 0.80 eV, where ε is −37 + 48i along b and 17 + 53i nearly perpendicular to the bc plane."]}, "run_times": {"this_property": ["r²SCAN single point with independent-particle optics (14 atoms, 240 k-points, 120-point k-mesh for the optics, 147 bands, k·p interpolation between the k-points): 66 s on 16 vCPUs (AMD EPYC)."]}}